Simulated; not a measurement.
{"formula": "Hf3O3N2", "space_group": "Cmcm", "property": "point defect", "of": {"defect": "S on N's site"}, "method": {"name": "DD-RSH-CAM supercell at one k-point, with the atoms held where r²SCAN left them after a search in PBEsol, and corrected for its size", "program": "VASP 6.6.1, with our DFT code for the band gap and the permittivities, and pydefect 0.10.1 for the correction", "known_error": "Seventeen donors' levels were 0.19 eV from measured ones on average, but the six deeper than 0.1 eV were 0.4 off and the worst 1.7."}, "notes": ["Charges from +1 to −3 were calculated, in a supercell of 80 atoms whose images lie 10.5 Å apart. There, at one mean-value k-point, away from Γ, VASP relaxed 23 defect structures with PBEsol, and then, with r²SCAN, the best at each charge that the defect held. A relaxation stops, often at its first step in the second functional, once it is predicted to gain under 4 meV more in the first or 8 meV in the second, and that gain is counted. One that runs out of steps may have up to 50 meV left. The size correction (after Kumagai and Oba) uses a static permittivity of 12 to 22 by axis.", "Only the nearest neighbours are listed, so longer bonds may be left out.", "The remaining notes are on the crystal's structure and ground state.", "The gap in r²SCAN is typically 20 to 30% too narrow, by our tests."], "caution": "Some of these results are doubtful; see the notes after them.", "structure": {"cell": {"a": 4.031, "b": 10.51, "c": 10.535}, "sites": [["Hf", "4c", 0, 0.1918, 0.25], ["Hf", "8f", 0, 0.1438, 0.5571], ["O", "4c", 0, 0.7519, 0.25], ["O", "8f", 0, 0.0436, 0.116], ["N", "8f", 0, 0.3008, 0.0789]], "relaxed_in": "r²SCAN", "starting_structure": "a calculated one from the Materials Project"}, "values": {"host_band_gap_eV": 5.42, "stable_charges": [1, -1, -2, -3], "transition_levels": [{"charges": "+1/-1", "above_valence_band_eV": 4.14, "below_conduction_band_eV": 1.27}, {"charges": "-1/-2", "above_valence_band_eV": 4.73, "below_conduction_band_eV": 0.68}, {"charges": "-2/-3", "above_valence_band_eV": 4.99, "below_conduction_band_eV": 0.42}]}, "ground_state": {"method": "r²SCAN", "program": "our DFT code", "energy_above_hull_meV_per_atom": 25, "magnetic_order": "none"}, "notes_on_the_results": {"notes": ["VASP then ran DD-RSH-CAM on five of the defect's structures and on the perfect cell, with the atoms held. Those are the states that were stable in r²SCAN or might become so, and the hybrid hasn't tested any other charge. The valence-band top is the perfect cell's highest level, moved by r²SCAN's step from its k-point to the true top, and the gap of 5.4 eV is DD-RSH-CAM's by our DFT code. These values leave out spin–orbit coupling, which hardly changes the ground state's gap. DD-RSH-CAM's share of exact exchange falls from 100% at short range to 20% at long range, which is the inverse of the crystal's electronic permittivity, and is half way between at 0.3 Å. Where a band edge is made of d levels whose shell isn't full, DD-RSH-CAM's gap can be far too wide: by 1 to 3 eV in the monoxides from MnO to NiO (Liu et al., 2020, J. Phys.: Condens. Matter 32, 015502). In our tests it is 0.7 eV too wide in TiO₂, whose shell is empty, and in LiCoO₂, whose cobalt has no moment, it is 6.5 eV where HSE06 gives 4.2.", "As the Fermi level rises through the gap, the defect's charge goes from +1 to −1, then −2, then −3. (+1/−1) lies 4.14 eV above the valence-band top and 1.27 eV below the conduction-band bottom. It takes more than one electron at once (negative U), and there the charge 0 lies 0.34 eV higher. (−1/−2) lies 4.73 eV above the valence-band top and 0.68 eV below the conduction-band bottom. (−2/−3) lies 4.99 eV above the valence-band top and 0.42 eV below the conduction-band bottom.", "Counting from the valence-band top, the study from r²SCAN's energies, in HSE06's gap of 4.6 eV, has (+1/−1) at 3.43 eV; (−1/−2) at 4.13 eV; (−2/−3) at 4.41 eV. That puts (+1/−1) 1.15 eV, (−1/−2) 0.44 eV and (−2/−3) 0.16 eV below HSE06's conduction-band bottom.", "At a charge of +1, it has 4 Hf at 2.38 to 2.76 Å and 2 O at 2.90 Å, where N had 4 Hf at 2.11 to 2.19 Å and 2 O at 2.75 Å, and lies 0.6 Å off the site. At a charge of −1, it has 3 Hf at 2.55 to 2.82 Å, 4 O at 2.80 to 3.07 Å and 1 N at 3.09 Å, where N had 4 Hf at 2.11 to 2.19 Å and 2 O at 2.75 Å (of which 1 Hf is now 4.14 Å away), and lies 1.9 Å off the site. At a charge of −2, with one unpaired electron and 78% of the atoms' spin on three Hf, it has 3 Hf at 2.54 to 2.68 Å, 4 O at 2.80 to 3.10 Å and 1 N at 3.09 Å, where N had 4 Hf at 2.11 to 2.19 Å and 2 O at 2.75 Å (of which 1 Hf is now 4.06 Å away), and lies 1.9 Å off the site. At a charge of −3, it has 3 Hf at 2.55 to 2.63 Å and 2 O at 2.79 Å, where N had 4 Hf at 2.11 to 2.19 Å (of which 1 Hf is now 3.95 Å away), and lies 1.9 Å off the site.", "In r²SCAN another spin lay about as low at a charge of −3. The hybrid wasn't run with that spin, so such a charge may be more stable than it seems here.", "The remaining notes are on the crystal's structure and ground state.", "The crystal lies 25 meV per atom above another structure of this formula, one from our own calculations in space group Cmc2_1."]}, "run_times": {"this_property": ["Our DFT code, r²SCAN DFPT permittivity and Born charges with their ground state (16 atoms, 48 k-points, further k-points of its own for the field's response): 32 s on 16 vCPUs (AMD EPYC).", "Our DFT code, RPA@r²SCAN dielectric matrix at one q-point with its ground state (16 atoms, 3 k-points, 931 empty bands, 150 eV screening cutoff): 15 s on 16 vCPUs (AMD EPYC).", "Our DFT code, DD-RSH-CAM single point (16 atoms, 24 k-points): 52 s on 16 vCPUs (AMD EPYC).", "Our DFT code, DD-RSH-CAM's screened stand-in single point with band energies (16 atoms, 24 k-points, bands at 3 k-points): 58 s on 16 vCPUs (AMD EPYC).", "Our DFT code, r²SCAN single point (16 atoms, 48 k-points): 7 s on 4 vCPUs (Intel Xeon).", "Our DFT code, HSE06 single point with band energies (16 atoms, 24 k-points, bands at 3 k-points): 56 s on 16 vCPUs (Intel Xeon).", "Our DFT code, r²SCAN single point with band energies (16 atoms, 96 k-points, bands at 4 k-points): 12 s on 4 vCPUs (Intel Xeon 6975P-C).", "Our DFT code, r²SCAN DFPT Γ-point phonons, permittivity and Born charges with their ground state (16 atoms, 48 k-points, further k-points of its own for the field's response): 60 s on 16 vCPUs (AMD EPYC).", "pydefect, finite-size charge corrections, 29 runs: 1 to 3 s each on 4 vCPUs, summing to 60 s.", "Its runs, timed or not, include those on the perfect crystal, and the semilocal search for the defect's structures."]}}